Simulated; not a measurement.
{"formula": "SbP3O9", "space_group": "Cc", "property": "second-order optical susceptibility", "method": {"name": "r²SCAN perturbation theory to third order, for the electrons at low frequency with the ions held", "program": "The DFT code, with our own scripts for the figures over directions", "known_error": "In our tests on 17 crystals with gaps over 1.5 eV in r²SCAN, a main entry was typically 15% from the one measured with infrared light and at worst 3 times it, in NaNO₂, and small entries were far rougher."}, "notes": ["The response has local fields but no excitons, and keeps r²SCAN's own gap, which is about 5.2 eV on its k-mesh, though a mesh can miss the band edges.", "d is half of χ⁽²⁾, in Voigt's notation with x along a, y along b and z normal to both. Symmetry, and Kleinman's at low frequency, gives the entries that aren't listed, and all change sign in the inverted crystal.", "A powder's d is Kurtz and Perry's root mean square over orientations, which ignores phase matching. The largest d is a size, without its sign.", "Miller's ratio is the powder's d over the cube of the mean linear susceptibility.", "The values leave out spin–orbit coupling.", "The remaining notes are on the crystal's structure and ground state.", "The gap in r²SCAN is typically 20 to 30% too narrow, by our tests."], "caution": "The crystal's structure or ground state is in some doubt; see the notes after the results.", "structure": {"cell": {"a": 13.938, "b": 6.595, "c": 10.267, "beta": 124.76}, "sites": [["Sb", "4a", 0, 0.2667, 0], ["P", "4a", 0.17, 0.1424, 0.8796], ["P", "4a", 0.2449, 0.4263, 0.736], ["P", "4a", 0.3437, 0.0611, 0.6758], ["O", "4a", 0.0614, 0.2432, 0.8481], ["O", "4a", 0.1601, 0.0357, 0.2872], ["O", "4a", 0.1215, 0.5066, 0.1158], ["O", "4a", 0.2504, 0.3171, 0.8776], ["O", "4a", 0.2647, 0.2514, 0.6465], ["O", "4a", 0.248, 0.1035, 0.0682], ["O", "4a", 0.3408, 0.5755, 0.8029], ["O", "4a", 0.402, 0.0038, 0.3461], ["O", "4a", 0.42, 0.1045, 0.6219]], "relaxed_in": "r²SCAN", "starting_structure": "a calculated one from the Alexandria database"}, "values": {"powder_d_pm_per_V": 0.83, "largest_d_with_pump_and_harmonic_polarised_alike_pm_per_V": 1.96, "light_polarised_for_that_d": "at θ = 11° from z and φ = 180° from x", "d_pm_per_V": {"d33": 1.81, "d13": -0.48, "d31": -0.22, "d11": -0.21, "d32": -0.18, "d12": -0.15}, "refractive_indices_for_light_polarised": {"along b": 1.619, "at θ = 1° from z and φ = 0° from x": 1.639, "along a": 1.681}, "miller_ratio_pm_per_V": 0.165}, "ground_state": {"method": "r²SCAN", "program": "dft", "energy_above_hull_meV_per_atom": 0, "magnetic_order": "none"}, "notes_on_the_results": {"notes": ["The remaining notes are on the crystal's structure and ground state.", "The crystal's relaxation moved far from the starting structure."]}, "run_times": {"this_property": ["r²SCAN DFPT Raman tensors and χ⁽²⁾ with their ground state (26 atoms, 18 k-points, further k-points of its own for the field's response): 3.1 min on 16 vCPUs (Intel Xeon)."]}}